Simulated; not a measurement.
{"formula": "NiP2O7", "space_group": "R-3", "property": "relaxed structure and formation energy", "method": {"name": "r²SCAN+U (U = 2.4 eV on Ni)", "program": "dft", "known_error": "On oxides and halides with a U in our tests, it missed measured formation enthalpies by 0.03 eV per atom and volumes by 1% on average. Its competing phases and elements may have used any of our builds. Put on one zero, their energies agreed within 0.13 meV per atom in nine of ten, but about one magnetic run in fifty ended in another state."}, "notes": ["The hull is built from a list of measured and predicted phases of these elements, in the same method. Most of those were relaxed by a learned potential and then loosely by DFT, which in a few left the potential's cell as it was.", "The energies of the metals with a U, and of O₂, F₂ and Cl₂, each have a shift that is fitted to measured formation enthalpies.", "A label such as O1 counts that element's sites, in the structure's order.", "The formation energy is relative to Ni's fitted energy, black P (measured enthalpies usually start from red P or else from white P, which lies higher) and O₂'s fitted energy.", "In a compound of low-spin Fe, Co or Ni without moments, the gap in r²SCAN+U can be too wide as well as too narrow."], "caution": "Some of these results are doubtful; see the notes after them.", "structure": {"cell": {"a": 4.679, "c": 18.351}, "sites": [["Ni", "3a", 0, 0, 0], ["P", "6c", 0, 0, 0.4143], ["O", "3b", 0, 0, 0.5], ["O", "18f", 0.0024, 0.3693, 0.2733]], "relaxed_in": "r²SCAN+U (U = 2.4 eV on Ni)", "before_relaxation": {"source": "a calculated one from the Alexandria database", "space_group": "P-1", "cell": {"a": 5.342, "b": 6.921, "c": 8.436, "alpha": 70.6, "beta": 89.47, "gamma": 89.6}, "sites": [["Ni", "2i", 0.2497, 0.2081, 0.2273], ["P", "2i", 0.2452, 0.1146, 0.6642], ["P", "2i", 0.2546, 0.448, 0.8085], ["O", "2i", 0.0084, 0.0158, 0.7578], ["O", "2i", 0.024, 0.583, 0.7863], ["O", "2i", 0.2427, 0.1233, 0.4825], ["O", "2i", 0.2483, 0.3489, 0.6603], ["O", "2i", 0.257, 0.2729, 0.9751], ["O", "2i", 0.4813, 0.0107, 0.7535], ["O", "2i", 0.4891, 0.5781, 0.7785]]}}, "values": {"formation_energy_eV_per_atom": -1.808, "energy_above_hull_meV_per_atom": 189, "band_gap_eV": 1.43, "gap_is_direct": false, "least_direct_gap_eV": 1.55, "density_g_per_cm3": 3.33, "volume_Å3_per_atom": 11.6, "magnetic_order": "none", "kind_of_order_is_decided_in_this_method": false, "dimensions_of_bonding": 3, "is_polar": false, "nearest_neighbours_Å": {"P–O": 1.53, "Ni–O": 1.86}, "neighbours": {"Ni": "6 O at 1.86 Å [NiO₆ octahedron]", "P": "4 O (3 at 1.53 and 1 at 1.57 Å)", "O1": "2 P at 1.57 Å (180° apart)", "O2": "1 P at 1.53 Å and 1 Ni at 1.86 Å (P–O–Ni 131°)"}, "lowest_mixture_of_other_formulas": [{"formula": "NiP2O6", "space_group": "C2/c", "share_of_atoms": 0.9, "formation_energy_eV_per_atom": -2.218, "structure_is_from": "our own calculations"}, {"formula": "O2", "share_of_atoms": 0.1}], "energy_above_that_mixture_meV_per_atom": 189}, "notes_on_the_results": {"notes": ["DFT reaches this structure both by itself and after a learned potential has taken the relaxation's first steps. No distortion of lower symmetry was looked for, except any that an order of spins or orbitals brings, so the crystal may be unstable against one.", "The crystal's relaxation began in space group P-1 with 20 atoms in the primitive cell, and ended within 0.03 Å of the higher symmetry of space group R-3.", "Through its 6 O, Ni shares corners with 6 P. Through its 4 O, P shares corners with 3 Ni and 1 P (P–O–P 180°).", "Another structure of this formula, one from the Materials Project in space group P2_1, lies 4 meV per atom above the crystal, which counts as a tie, and its volume is about 2% smaller.", "A rougher run with a net moment of 2 μB held in the primitive cell lay 143 meV per atom lower, so a state with moments probably lies lower. In the run that had moments, the largest on an atom was 1.74 μB.", "This is the lowest state found from 18 collinear starts. With the two compared states relaxed and with the full k-points, this state lies 252 meV per Ni below parallel spins.", "Occupations of the d shells' natural orbitals, out of 1 for each spin, with U = 2.4 eV on Ni: Ni, 1.00 × 3, 0.50 × 2 in both spins.", "The band gap is indirect, from a point near k = (0.25, 0.32, 0.01) to the zone-boundary point k = (0, 0.5, 1). The least direct gap lies at a point near k = (0.33, −0.27, 0.58). Here k is in the reciprocal axes of the conventional cell."]}, "run_times": {"relaxation_and_ground_state": ["The learned potential PET-OMat, first guess at the structure, which DFT may not use (20 atoms): 16 s on 4 vCPUs (AMD EPYC).", "r²SCAN+U single point, 33 runs: from 8 s (20 atoms, 96 k-points, spin-polarised, light settings) to 66 s (80 atoms, 24 k-points, spin-polarised, light settings) on 16 vCPUs, summing to 12 min.", "r²SCAN+U single point (10 atoms, 320 k-points): 10 s on 4 vCPUs (AMD EPYC).", "r²SCAN+U search for the lowest filling of the orbitals, 2 runs (20 atoms, 12 k-points, spin-polarised, light settings): 26 to 31 s each on 4 vCPUs (AMD EPYC).", "r²SCAN+U relaxation, 8 runs: from 10 s (20 atoms, 72 k-points, 2 steps) to 68 s (20 atoms, 72 k-points, spin-polarised, 16 steps) on 16 vCPUs (AMD EPYC), summing to 5.0 min.", "r²SCAN+U single point with band energies, 3 runs (10 atoms, 320 k-points): from 7 s (bands at 30 k-points) to 15 s (bands at 99 k-points) on 4 vCPUs (AMD EPYC), summing to 33 s.", "Together these used 4.6 vCPU-hours."]}}